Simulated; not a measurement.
{"formula": "NiMnTeO6", "space_group": "P4_2nm", "property": "refractive index and optical absorption", "method": {"name": "r²SCAN+U by independent particles, moved to HSE06's gap, without excitons, local fields, phonons or spin–orbit coupling", "program": "dft", "known_error": "We have no test on magnets, and in our tests on 54 other crystals with direct gaps over 1.2 eV, it missed the refractive index measured below the gap by 3% on average."}, "notes": ["In a magnet one shift for all transitions is crude, and those within an ion's own shell, which colour many such crystals, are missing. If p, d or f levels of Te form a band edge, spin–orbit coupling mixes them, which can brighten a weak or forbidden transition, though not one that parity forbids, and can shrink the spread between polarisations.", "The onsets share the error of HSE06's gap. In our tests on 44 magnetic insulators of 3d metals, HSE06 missed the measured gap, mostly an edge of absorption, by 0.7 eV on average, and was usually too wide.", "The remaining notes are on the crystal's structure and ground state.", "In our tests on oxides, the gap in r²SCAN with a U missed measured ones by 0.5 eV on average, and was about as often too wide as too narrow.", "r²SCAN+U can choose the wrong magnetic order, or give one to a crystal that really has none."], "caution": "Some of these results are doubtful; see the notes after them.", "values": {"refractive_index_at_long_wavelengths": 2.49, "electronic_permittivity": 6.19, "refractive_index_at_589_nm": 2.78, "refractive_index_at_589_nm_by_polarisation": {"across c": 2.71, "along c": 2.93}, "birefringence_at_long_wavelengths": 0.109, "birefringence_at_589_nm": 0.225, "abbe_number": null, "onset_of_direct_absorption_at_1_per_μm_eV": 1.83, "onset_above_band_gap_eV": 0.17, "onset_of_direct_absorption_at_10_per_μm_eV": 2.47, "direct_absorption_at_589_nm_per_μm": 6.0, "efficiency_of_an_ideal_solar_cell_0.5_μm_thick_by_direct_absorption_percent": 23.3}, "structure": {"cell": {"a": 4.544, "c": 8.961}, "sites": [["Ni", "2a", 0, 0, 0], ["Mn", "2a", 0, 0, 0.3309], ["Te", "2a", 0, 0, 0.6673], ["O", "4c", 0.1871, 0.1871, 0.4976], ["O", "4c", 0.1989, 0.1989, 0.1727], ["O", "4c", 0.201, 0.201, 0.8269]], "relaxed_in": "r²SCAN+U (U = 2.4 eV on Ni and 1.7 eV on Mn)", "starting_structure": "a calculated one from the Alexandria database"}, "ground_state": {"method": "r²SCAN+U", "program": "dft", "energy_above_hull_meV_per_atom": 0, "magnetic_order": "ferromagnetic"}, "notes_on_the_results": {"notes": ["Every transition is moved up by 0.89 eV, which makes the least direct gap 1.81 eV, as in HSE06. The band gap in HSE06 is 1.65 eV, and without phonons nothing is absorbed between the two.", "The transition across r²SCAN+U's least direct gap, at A, is weak: its Kane energy 2|p|²/m is 0.81 eV, as a mean over polarisations (1.2 across c and 0.00 along c). That is summed over the 2 transitions within about 0.03 eV of the lowest. The first transition at that point whose mean Kane energy is 1 eV or more lies 1.77 eV higher.", "Some polarisation reaches 1 per μm at 1.82 eV, and at 2.12 eV all of them do, a spread of 0.31 eV. By axis, it is first reached at 1.82 eV across c and 2.12 eV along c.", "Up to 9 eV, the mean ε₂, smoothed, has peaks of 6.5 at 2.9 eV and 4.8 at 5.4 eV.", "Light of 589 nm lies above the direct gap, so the index there is the real part of a complex one, which we haven't tested and which can change fast with the wavelength. The mean index rises by 0.0097 from 656 to 486 nm, for an Abbe number of 183.8, which doesn't count, since the crystal absorbs at or near those wavelengths.", "Sunlight (AM1.5G) offers 23.9 mA/cm² above the band gap of 1.65 eV, of which a film 500 nm thick on a mirror, with no reflection at its front, absorbs 18.8. With only the radiative loss of a perfect absorber with that gap, a film's efficiency would be 23.3%."]}, "run_times": {"this_property": ["HSE06 single point with band energies (18 atoms, 75 k-points, bands at 3 k-points, spin-polarised): 1.8 min on 16 vCPUs (AMD EPYC).", "r²SCAN+U single point with independent-particle optics, 2 runs (18 atoms, 256 k-points, spin-polarised): 37 s (1 k-point for the optics, 43 empty bands) and 8.5 min (65 empty bands) on 16 vCPUs (AMD EPYC).", "Together these used 2.9 vCPU-hours."]}}